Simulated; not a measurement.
{"formula": "SnBr4·5H2O", "space_group": "C2/c", "property": "relaxed structure and formation energy", "method": {"name": "r²SCAN+rVV10", "program": "dft", "known_error": "On molecular and organic crystals with hydrogen in our tests, none with a Hubbard U, it put 14 formation energies 0.1 eV per atom below their measured enthalpies, and made volumes 5% too small, on average. Its competing phases and elements may have used any of our builds. Put on one zero, their energies agreed within 0.13 meV per atom in nine of ten, but about one magnetic run in fifty ended in another state."}, "notes": ["The values with spin–orbit coupling rest on a further run, with no atom moved. All the others leave it out.", "The hull is built from a list of measured and predicted phases of these elements, in the same method. Most of those were relaxed by a learned potential and then loosely by DFT, which in a few left the potential's cell as it was.", "The formation energy leaves out zero-point energy, which matters with so much hydrogen.", "The cohesive energy is relative to free atoms, and not to free molecules.", "A label such as O1 counts that element's sites, in the structure's order.", "Our list of phases has no other structure of this formula, so none was compared.", "In a crystal of molecules, the gap in r²SCAN+rVV10 was typically 35 to 45% narrower than by G₀W₀ in our tests."], "structure": {"cell": {"a": 12.698, "b": 9.997, "c": 8.751, "beta": 105.6}, "sites": [["Sn", "4e", 0, 0.2397, 0.25], ["O", "4e", 0, 0.6924, 0.25], ["O", "8f", 0.075, 0.0724, 0.3894], ["O", "8f", 0.1354, 0.1097, 0.7038], ["H", "8f", 0.0312, 0.3665, 0.8388], ["H", "8f", 0.0917, 0.1885, 0.7172], ["H", "8f", 0.1059, 0.0781, 0.5067], ["H", "8f", 0.1103, -0.0047, 0.8362], ["H", "8f", 0.2108, 0.1406, 0.7378], ["Br", "8f", 0.1205, 0.4048, 0.447], ["Br", "8f", 0.1471, 0.2193, 0.098]], "relaxed_in": "r²SCAN+rVV10", "before_relaxation": {"source": "a measured one from the Crystallography Open Database", "space_group": "C2/c", "cell": {"a": 12.648, "b": 10.165, "c": 8.868, "beta": 104.46}, "sites": [["Sn", "4e", 0, 0.2405, 0.25], ["O", "4e", 0, 0.6906, 0.25], ["O", "8f", 0.0784, 0.0774, 0.3848], ["O", "8f", 0.1353, 0.1097, 0.7006], ["H", "8f", 0.0244, 0.3689, 0.8357], ["H", "8f", 0.0954, 0.1879, 0.7118], ["H", "8f", 0.1025, 0.0725, 0.4963], ["H", "8f", 0.1063, 0.0008, 0.848], ["H", "8f", 0.2103, 0.1368, 0.7231], ["Br", "8f", 0.1179, 0.4015, 0.439], ["Br", "8f", 0.1439, 0.2194, 0.0958]]}}, "values": {"formation_energy_eV_per_atom": -1.016, "energy_above_hull_meV_per_atom": 0, "cohesive_energy_eV_per_atom": 3.37, "band_gap_eV": 2.81, "gap_is_direct": true, "least_direct_gap_eV": 2.81, "density_g_per_cm3": 3.28, "volume_Å3_per_atom": 13.37, "magnetic_order": "none", "formation_energy_with_spin_orbit_eV_per_atom": -1.015, "band_gap_with_spin_orbit_eV": 2.75, "least_direct_gap_with_spin_orbit_eV": 2.75, "dimensions_of_bonding": 0, "is_polar": false, "nearest_neighbours_Å": {"O–H": 0.97, "Sn–O": 2.14, "H–Br": 2.43, "Sn–Br": 2.57}, "neighbours": {"Sn": "2 O at 2.14 Å (77° apart) and 4 Br (2 at 2.57 and 2 at 2.58 Å) [SnO₂Br₄ octahedron, angles 77 to 100°]", "O1 and O3": "2 H at 0.97 to 0.99 Å (104 to 105° apart)", "O2": "2 H at 0.99 and 1.00 Å (115° apart) and 1 Sn at 2.14 Å", "H1": "1 O at 0.97 Å, facing 1 Br at 2.61 Å (O–H···Br 150°)", "H2, H3 and H4": "1 O at 0.99 to 1.00 Å, facing 1 O at 1.69 to 1.74 Å (O–H···O 163 to 170°)", "H5": "1 O at 0.97 Å, facing 1 Br at 2.43 Å (O–H···Br 151°)", "Br1": "1 Sn at 2.57 Å", "Br2": "1 H at 2.43 Å (bonded to another atom) and 1 Sn at 2.58 Å"}, "lowest_mixture_of_other_formulas": [{"formula": "SnBr4·8H2O", "space_group": "C2/c", "share_of_atoms": 0.58, "formation_energy_eV_per_atom": -1.036, "structure_is_by_analogy": true}, {"formula": "SnBr4·3H2O", "space_group": "P2_1/c", "share_of_atoms": 0.42, "formation_energy_eV_per_atom": -0.978, "structure_is_by_analogy": true}], "energy_above_that_mixture_meV_per_atom": -5}, "measured": ["Measured at 100 K: a = 12.648 Å, b = 10.165 Å, c = 8.868 Å and β = 104.46° (Ye and Reuter, Acta Crystallographica E, 2012; COD 2236193). The relaxed volume is 3.1% smaller. In the measured cell, the relaxed fractional coordinates put every atom but H within 0.09 Å of its measured place, and every H within 0.14 Å. A measured place of H is often rough, above all where it was found with X-rays, which hardly see H and put it too near the atom that it is bonded to.", "Measured: volume 13.80 Å³/atom (100 K, diffraction)."], "notes_on_the_results": {"notes": ["DFT reaches this structure both by itself and after a learned potential has taken the relaxation's first steps. No distortion of lower symmetry was looked for, except any that an order of spins or orbitals brings, so the crystal may be unstable against one.", "The strongest bonds, judged by their lengths, form separate SnO₂H₄Br₄ and H₂O groups, and the shortest contact between those is O–H at 1.69 Å. Between atoms other than H it is O–O at 2.68 Å.", "The formation energy is relative to grey Sn, O₂ molecules, H₂ molecules and solid Br₂.", "The relaxed crystal is itself among the listed phases, one from the Materials Project, and the Materials Project or the COD lists a sample in its space group.", "No moments survive from a start with parallel spins.", "The band gap is direct, at Γ."]}, "run_times": {"relaxation_and_ground_state": ["The learned potential PET-MAD, first guess at the structure, which DFT may not use (40 atoms): 22 s on 4 vCPUs (AMD EPYC).", "r²SCAN+rVV10 single point, 2 runs (40 atoms, 18 k-points, spin-polarised): 10 to 11 s each on 16 vCPUs (AMD EPYC).", "r²SCAN+rVV10 single point (40 atoms, 12 k-points): 10 s on 4 vCPUs (AMD EPYC).", "r²SCAN+rVV10 relaxation, 4 runs (40 atoms): from 11 s (18 k-points, 8 steps) to 15 s (84 k-points, 2 steps) on 16 vCPUs (AMD EPYC), summing to 52 s.", "r²SCAN+rVV10 single point with band energies, 2 runs (40 atoms, 18 k-points): 6 s (bands at 5 k-points) and 16 s (bands at 59 k-points) on 16 vCPUs (AMD EPYC).", "r²SCAN+rVV10+SOC single point with band energies (40 atoms, 12 k-points, bands at 10 k-points): 18 s on 16 vCPUs (AMD EPYC).", "Together these used 32 vCPU-minutes."]}}